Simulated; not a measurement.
{"formula": "ZnIn2Te4", "space_group": "P-42m", "property": "Seebeck coefficient against doping and temperature", "of": {"carriers": "electrons"}, "method": {"name": "Boltzmann equation at a constant relaxation time, on HSE06's bands with spin–orbit coupling, as our own script fitted them to its levels and r²SCAN's", "program": "The DFT code and BoltzTraP2 26.3.1", "known_error": "In our tests on 16 doped crystals with gaps under 1 eV in r²SCAN, it missed 66 measured coefficients by 20 μV/K in the median, and nine in ten by under 70."}, "notes": ["BoltzTraP2 interpolated the bands from 174 k-points that symmetry leaves distinct, and misses further points near the edges by about 2 meV.", "Each mass is that of one parabolic band with as many electrons and the same conductivity or Seebeck coefficient.", "The values without an axis are for grains of all orientations side by side.", "While one sign of carrier conducts, the coefficient depends on how the relaxation time changes with energy, and not on its length. The second set of values has scattering in proportion to the density of states, which in doped crystals missed measurements by more, nearly always falling short, and sometimes had the wrong sign.", "The highest power factor is sought among the dopings of 10¹⁷ to 10²¹ per cm³ that give the coefficient the carriers' own sign, and leave the Fermi level within 0.5 eV of the gap.", "Doping only moves the Fermi level in the static crystal's bands, which is crude at 10²¹ per cm³. Phonon drag and polarons are left out, and whether the crystal can be so doped or so heated isn't calculated.", "The remaining notes are on the crystal's structure and ground state.", "Without spin–orbit coupling, a narrow gap in r²SCAN+rVV10 of a compound of Sb, Te, Hg or Tl can be too wide as well as too narrow.", "With spin–orbit coupling a gap in r²SCAN+rVV10 is usually too narrow, so it needn't be nearer the real one than the gap without."], "caution": "Some of these results are doubtful; see the notes after them.", "values": {"net_doping_per_cm3": [1e+18, 1e+19, 1e+20, 1e+21], "seebeck_coefficient_microvolt_per_K": {"300 K": [-383, -207, -75, null], "600 K": [-498, -305, -136, null], "900 K": [-560, -364, -183, null]}, "seebeck_coefficient_with_scattering_by_density_of_states_microvolt_per_K": {"300 K": [-284, -121, -41, null], "600 K": [-408, -222, -81, null], "900 K": [-477, -284, -117, null]}, "seebeck_coefficient_by_axis_microvolt_per_K": {"a": {"300 K": [-385, -208, -76, null], "600 K": [-500, -307, -138, null], "900 K": [-563, -367, -185, null]}, "c": {"300 K": [-379, -205, -72, null], "600 K": [-494, -301, -132, null], "900 K": [-556, -360, -179, null]}}, "conductivity_over_relaxation_time_1e18_per_ohm_m_s": {"300 K": [0.12, 1.2, 11, null], "600 K": [0.11, 1.1, 11, null], "900 K": [0.11, 1.1, 10, null]}, "conductivity_over_relaxation_time_by_axis_1e18_per_ohm_m_s": {"a": {"300 K": [0.11, 1.1, 11, null], "600 K": [0.11, 1.1, 10, null], "900 K": [0.1, 1.0, 9.7, null]}, "c": {"300 K": [0.14, 1.3, 12, null], "600 K": [0.12, 1.2, 11, null], "900 K": [0.11, 1.1, 11, null]}}, "undoped_seebeck_coefficient_microvolt_per_K": {"600 K": -522, "900 K": -390}, "undoped_seebeck_coefficient_with_scattering_by_density_of_states_microvolt_per_K": {"600 K": -538, "900 K": -474}, "undoped_seebeck_coefficient_by_axis_microvolt_per_K": {"a": {"600 K": -456, "900 K": -366}, "c": {"600 K": -648, "900 K": -437}}, "undoped_conductivity_over_relaxation_time_1e18_per_ohm_m_s": {"600 K": 2.4e-05, "900 K": 0.0028}, "undoped_conductivity_over_relaxation_time_by_axis_1e18_per_ohm_m_s": {"a": {"600 K": 2.3e-05, "900 K": 0.0028}, "c": {"600 K": 2.4e-05, "900 K": 0.0029}}, "undoped_carriers_of_each_sign_per_cm3": {"600 K": 150000000000000.0, "900 K": 1.9e+16}, "fermi_level_above_the_conduction_band_bottom_eV": {"300 K": [-0.04, 0.03, 0.16, null], "600 K": [-0.15, -0.03, 0.14, null], "900 K": [-0.29, -0.11, 0.11, null]}, "conductivity_mass_in_electron_masses": {"300 K": [0.23, 0.24, 0.25, null], "600 K": [0.25, 0.25, 0.27, null], "900 K": [0.27, 0.27, 0.28, null]}, "seebeck_mass_in_electron_masses": {"300 K": [0.42, 0.47, 0.56, null], "600 K": [0.52, 0.53, 0.57, null], "900 K": [0.56, 0.57, 0.59, null]}, "highest_power_factor_over_relaxation_time_1e10_W_per_m_K2_s": {"300 K": 6.8, "600 K": 20, "900 K": 36}, "doping_at_that_power_factor_per_cm3": {"300 K": 4e+19, "600 K": 1e+20, "900 K": 2e+20}, "seebeck_coefficient_at_that_power_factor_microvolt_per_K": {"300 K": -115, "600 K": -126, "900 K": -128}, "gap_of_these_bands_eV": 1.23}, "structure": {"cell": {"a": 6.19, "c": 6.115}, "sites": [["Zn", "1a", 0, 0, 0], ["In", "2f", 0.5, 0, 0.5], ["Te", "4n", 0.2647, 0.2647, 0.2139]], "relaxed_in": "r²SCAN+rVV10", "starting_structure": "a calculated one from the Alexandria database"}, "ground_state": {"method": "r²SCAN+rVV10", "program": "dft", "energy_above_hull_meV_per_atom": 0, "magnetic_order": "none"}, "notes_on_the_results": {"notes": ["The bands are r²SCAN's, corrected by a fit to HSE06's own levels at 48 k-points. Near the edges the fit misses a point that is left out of it by about 10 meV, on average.", "The bands have a gap of 1.23 eV, against a gap of 0.93 eV in r²SCAN with spin–orbit coupling.", "Within 0.3 eV of their bottom, the conduction bands have minima at A (one valley), at Γ (one valley, 0.01 eV higher), at Γ (one valley, in one spin–orbit branch, 0.05 eV higher) and at A (one valley, 0.08 eV higher). Valleys with a barrier of under 15 meV between them count as one. Where the coupling parts the spins, a valley that is named for a point may lie beside it.", "The undoped values hang on the gap, and the coefficient above all on the assumption that electrons and holes have the same relaxation time. At 600 and 900 K they hold only for a perfect crystal, since a real one's defects can outnumber so few carriers. At 600 K the coefficient can be tens of μV/K off, since the sums count no state over 18 kT from the Fermi level. At 300 K the gap is too wide for the sums to give them.", "A null Seebeck coefficient at one doping is where the Fermi level would lie over 0.5 eV beyond the gap, which wasn't calculated."]}, "run_times": {"this_property": ["r²SCAN single point, 2 runs (7 atoms): 7 s (36 k-points) and 11 s (180 k-points) on 4 vCPUs (AMD EPYC).", "r²SCAN single point with band energies, 2 runs (7 atoms, 36 k-points): 8 s (bands at 6 k-points) and 16 s (bands at 54 k-points) on 4 vCPUs (AMD EPYC).", "r²SCAN+SOC single point with band energies, 4 runs (7 atoms, 36 k-points): from 19 s (bands at 62 k-points) to 53 s (bands at 87 k-points) on 16 vCPUs (Intel Xeon), summing to 1.9 min.", "r²SCAN+SOC single point with band energies, 2 runs (7 atoms, 36 k-points): 31 s (bands at 6 k-points) and 46 s (bands at 16 k-points) on 4 vCPUs (Intel Xeon).", "Gaussian-process model of a hybrid's correction to the bands, 4 runs: 1 to 2 s each on 4 vCPUs, summing to 5 s.", "HSE06+SOC single point with band energies, 3 runs (7 atoms, 3×3×3 k-mesh, light settings): from 2.1 min (bands at 12 k-points) to 4.8 min (bands at 18 k-points) on 16 vCPUs (Intel Xeon), summing to 10 min.", "BoltzTraP2, band interpolation and Boltzmann transport (7 atoms, 14 bands, 174 irreducible k-points): 7 s on 4 vCPUs (AMD EPYC).", "BoltzTraP2, band interpolation and search for valleys (7 atoms, 14 bands, 174 irreducible k-points): 6 s on 4 vCPUs (AMD EPYC).", "Together these used 3.4 vCPU-hours."]}}